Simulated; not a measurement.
{"formula": "Sc5Cu2", "space_group": "C2/c", "property": "relaxed structure and formation energy", "method": {"name": "r²SCAN", "program": "dft", "known_error": "On alloys and other crystals with few anions or none in our tests, it missed measured formation enthalpies by 0.05 eV per atom and volumes by 1.5% on average. Its competing phases and elements may have used any of our builds. Put on one zero, their energies agreed within 0.13 meV per atom in nine of ten, but about one magnetic run in fifty ended in another state."}, "notes": ["A learned potential took the relaxation's first steps, and DFT finished it. No distortion of lower symmetry was looked for, except any that an order of spins or orbitals brings, so the crystal may be unstable against one.", "The hull is built from a list of measured and predicted phases of these elements, in the same method. Most of those were relaxed by a learned potential and then loosely by DFT, which in a few left the potential's cell as it was.", "In our tests the cohesive energies of 22 transition metals missed by 0.4 eV per atom on average, and a compound carries its elements' errors in proportion.", "The states at the Fermi level are averaged over about 0.1 eV.", "A label such as Sc1 counts that element's sites, in the structure's order.", "The formation energy is relative to hcp Sc (ferromagnetic in r²SCAN, unlike the real metal; the moments lower that metal by about 40 meV per Sc atom) and fcc Cu.", "Our list of phases has no other structure of this formula, so none was compared."], "values": {"formation_energy_eV_per_atom": -0.134, "energy_above_hull_meV_per_atom": 42, "cohesive_energy_eV_per_atom": 4.12, "band_gap_eV": 0.0, "states_at_fermi_level_per_eV_per_atom": 0.84, "unenhanced_sommerfeld_coefficient_mJ_per_K2_per_mol_of_atoms": 1.97, "density_g_per_cm3": 4.04, "volume_Å3_per_atom": 20.64, "magnetic_order": "none", "dimensions_of_bonding": 3, "is_polar": false, "nearest_neighbours_Å": {"Sc–Cu": 2.56}, "neighbours": {"Sc1": "4 Cu (2 at 2.63 and 2 at 2.72 Å) and 8 Sc at 3.14 to 3.33 Å [distorted cuboctahedron]", "Sc2": "3 Cu (1 at 2.56, 1 at 2.80 and 1 at 3.21 Å) and 10 Sc at 3.14 to 3.70 Å", "Sc3": "3 Cu (1 at 2.62, 1 at 2.77 and 1 at 3.02 Å) and 9 Sc at 3.17 to 3.43 Å", "Cu": "8 Sc at 2.56 to 3.21 Å"}, "lowest_mixture_of_other_formulas": [{"formula": "Sc2Cu", "space_group": "Pnma", "share_of_atoms": 0.857, "formation_energy_eV_per_atom": -0.205, "structure_is_by_analogy": true}, {"formula": "Sc", "share_of_atoms": 0.143}], "energy_above_that_mixture_meV_per_atom": 42}, "structure": {"cell": {"a": 15.011, "b": 6.188, "c": 6.237, "beta": 94.01}, "sites": [["Sc", "4e", 0, 0.0371, 0.25], ["Sc", "8f", 0.094, 0.3723, 0.9581], ["Sc", "8f", 0.2226, 0.0447, 0.2883], ["Cu", "8f", 0.1106, 0.2243, 0.5384]], "relaxed_in": "r²SCAN", "before_relaxation": {"source": "a calculated one from the Alexandria database", "space_group": "C2/c", "cell": {"a": 14.741, "b": 6.358, "c": 6.175, "beta": 92.16}, "sites": [["Sc", "4e", 0, 0.0135, 0.25], ["Sc", "8f", 0.0943, 0.365, 0.9841], ["Sc", "8f", 0.2237, 0.0338, 0.2738], ["Cu", "8f", 0.1115, 0.2368, 0.522]]}}, "notes_on_the_results": {"notes": ["No lower state came from starting with parallel or opposed spins."]}, "run_times": {"relaxation_and_ground_state": ["The learned potential PET-MAD, first guess at the structure, which DFT may not use (14 atoms): 13 s on 4 vCPUs (Intel Xeon).", "r²SCAN single point, 18 runs (14 atoms): from 18 s (120 k-points, light settings) to 3.2 min (120 k-points, spin-polarised, light settings) on 4 vCPUs, summing to 18 min.", "r²SCAN single point (14 atoms, 120 k-points, spin-polarised, light settings): 16 s on 16 vCPUs (AMD EPYC).", "r²SCAN relaxation (14 atoms, 144 k-points, 6 steps): 45 s on 4 vCPUs (Intel Xeon 6975P-C).", "r²SCAN single point with band energies (14 atoms, 192 k-points, bands at 233 k-points): 82 s on 4 vCPUs (Intel Xeon 6975P-C).", "Together these used 85 vCPU-minutes."]}}